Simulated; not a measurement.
{"formula": "ZrIrAl", "space_group": "Amm2", "property": "Mössbauer parameters", "of": {"nucleus": "193Ir"}, "method": {"name": "r²SCAN", "program": "dft", "known_error": "These runs use's own PAW data, which differ from the ground state's."}, "notes": ["Spin–orbit coupling is left out, which can move the gradients at and beside Ir. In our tests it moved some heavy elements' by next to nothing, and Bi's in Bi₂Se₃ by over half.", "Where the asymmetry is near 1, the signs and Vzz's axis say little."], "caution": "The crystal's structure or ground state is in some doubt; see the notes after the results.", "structure": {"cell": {"a": 8.22, "b": 5.362, "c": 9.195}, "sites": [["Zr", "4c", 0.1773, 0, 0], ["Zr", "4c", 0.2905, 0, 0.3359], ["Ir", "2a", 0, 0, 0.5046], ["Ir", "2b", 0.5, 0, 0.8411], ["Ir", "4d", 0, 0.2471, 0.255], ["Al", "4c", 0.2454, 0, 0.6769], ["Al", "4e", 0.5, 0.2422, 0.0838]], "relaxed_in": "r²SCAN", "starting_structure": "a calculated one from the Materials Project"}, "values": {"sites": {"Ir1": {"isomer_shift_mm_per_s": 0.83, "quadrupole_splitting_mm_per_s": -3.69, "Vzz_1e21_V_per_m2": -21.3, "asymmetry": 0.88, "Vzz_axis": "along c"}, "Ir2": {"isomer_shift_mm_per_s": 0.42, "quadrupole_splitting_mm_per_s": -2.36, "Vzz_1e21_V_per_m2": -15.2, "asymmetry": 0.21, "Vzz_axis": "along a"}, "Ir3": {"isomer_shift_mm_per_s": 0.97, "quadrupole_splitting_mm_per_s": -3.41, "Vzz_1e21_V_per_m2": -21.2, "asymmetry": 0.53, "Vzz_axis": "at 53° to its shortest bond (to Al)"}}, "mean_isomer_shift_mm_per_s": 0.8}, "ground_state": {"method": "r²SCAN", "program": "dft", "energy_above_hull_meV_per_atom": 125, "magnetic_order": "none"}, "notes_on_the_results": {"notes": ["The parameters are for atoms at rest. Velocities are for the γ ray of 73 keV. The splitting has the sign of eQVzz, for the ground level's tabulated quadrupole moment Q of +751 mb (Stone, IAEA, INDC(NDS)-0833, 2021). A site's number counts its element's sites in the structure's order.", "By Löwdin's projections in the DFT code, Ir1's d orbitals hold 7.97 electrons, and dxy + dx²−y² − (dxz + dyz)/2 − dz² is +0.12, with z along the axis of Vzz; Ir2's d orbitals hold 8.11 electrons, and dxy + dx²−y² − (dxz + dyz)/2 − dz² is +0.03, with z along the axis of Vzz; Ir3's d orbitals hold 7.98 electrons, and dxy + dx²−y² − (dxz + dyz)/2 − dz² is +0.11, with z along the axis of Vzz. These counts move charge from anions to cations, so they compare only between sites with like neighbours, and to about 0.03 electron. A positive imbalance makes Vzz more positive, but uneven p orbitals, which aren't counted, often outweigh it.", "The isomer shift is against Ir metal, from the density at the nucleus by a straight line that is fitted to the measured shifts of 7 sites. So few sites make the known error itself unsure, and five of them are complex ions, which we calculated in salts of our own choice.", "The remaining notes are on the crystal's structure and ground state.", "The crystal lies 125 meV per atom above another structure of this formula, one from Alexandria in space group Pnma."]}, "run_times": {"this_property": ["r²SCAN single point with electric field gradients (12 atoms, 1,008 k-points): 2.6 min on 4 vCPUs (Intel Xeon).", "r²SCAN single point with electric field gradients on a coarser k-mesh as a check (12 atoms, 500 k-points): 2.5 min on 4 vCPUs (Intel Xeon).", "r²SCAN single point (12 atoms, 500 k-points): 21 s on 16 vCPUs (Intel Xeon).", "Together these used 26 vCPU-minutes."]}}